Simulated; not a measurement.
{"formula": "Ce3SiN5", "space_group": "I4/mcm", "property": "Bader charges", "method": {"name": "r²SCAN, with Bader's analysis of the density", "program": "our DFT code", "known_error": "In our tests on over 100 crystals, our DFT code's and VASP's mean charges of an element differed by 0.01 e in the median, and by about 0.3 e at most, in perchlorates, where our DFT code's match a calculation with all the electrons."}, "notes": ["Sites are numbered by element in the order of the structure's list, and are given only where an element's atoms differ by 0.05 e or more.", "A Bader charge is not an oxidation state: in a salt it's usually smaller, and in an alloy it also counts how the atoms share the space.", "Our own script averages the atoms' charges, and gives any maximum of the density on a bond between two like atoms of a non-metal or metalloid to those atoms.", "Electrons between the atoms, as in an electride, count as an atom's unless the density has a maximum there.", "The remaining notes are on the crystal's structure and ground state.", "r²SCAN leaves the 4f electron of trivalent Ce at the Fermi level, which can make an insulator a metal. A partly filled 4f shell has several states in r²SCAN, and a calculation can end in one that is up to 0.1 eV per atom above the lowest.", "r²SCAN can give a metal moments that are too large, or that the real one lacks, and can choose the wrong order."], "caution": "The crystal's structure or ground state is in some doubt; see the notes after the results.", "values": {"mean_charges_e": {"Ce": 2.02, "Si": 3.11, "N": -1.83}, "charges_of_unlike_sites_e": {"N1": -1.52, "N2": -1.91}, "mean_basin_volumes_Å3": {"Ce": 16.2, "Si": 3.3, "N": 13.6}}, "structure": {"cell": {"a": 6.605, "c": 10.964}, "sites": [["Ce", "4a", 0, 0, 0.25], ["Ce", "8h", 0.1804, 0.6804, 0], ["Si", "4b", 0, 0.5, 0.25], ["N", "4c", 0, 0, 0], ["N", "16l", 0.1425, 0.6425, 0.3527]], "relaxed_in": "r²SCAN", "starting_structure": "a calculated one from the Alexandria database"}, "ground_state": {"method": "r²SCAN", "program": "our DFT code", "energy_above_hull_meV_per_atom": 0, "magnetic_order": "ferromagnetic", "kind_of_order_is_decided_in_this_method": false}, "notes_on_the_results": {"notes": ["The remaining notes are on the crystal's structure and ground state.", "The magnetic order is undecided, since the lowest states are too close to rank with confidence."]}, "run_times": {"this_property": ["Our DFT code, r²SCAN single point with Bader charges (18 atoms, 432 k-points, spin-polarised): 3.6 min on 16 vCPUs (Intel Xeon)."]}}